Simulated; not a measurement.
{"formula": "Y3Mg", "space_group": "Immm", "property": "orbital make-up of the electronic states", "method": {"name": "r²SCAN, with Löwdin's projections of the states", "program": "our DFT code", "known_error": "In our tests on 61 crystals, our DFT code and VASP agreed within 0.05 eV on a centre and 1 point on a share nine times in ten, but another choice of orbitals often changes a share by 10 to 60% of itself, and typically moves a centre by 0.1 eV, or by 0.3 for an early metal's d and 0.7 for a metal's p."}, "notes": ["Our DFT code projects the states on free atoms' orbitals, made orthogonal by Löwdin's method, and our own script averages over energy, so counts and shares are approximate.", "A shell's centre is the mean energy of the middle 80% of its filled states, over all its element's atoms, and its marks are the means around their 10% and 90% points. Its count includes its share of the bonds, so a formally empty shell has one too.", "Energies are from the Fermi level, and states are counted down to −17 eV. A shell may have gaps between its marks, so its centre is a mean and needn't be a level. Weight in a distant band can pull a mark far out, and the centre too.", "Densities of states are of both spins, and are converged to about 5%, except beside narrow peaks and in dips. Those at the Fermi level are averaged over about 0.1 eV, so beside a steep edge they take in its tail.", "The rest of the states lies in shells that aren't named, such as most elements' outer s, or in no orbital, as between the atoms. Most metals' empty p shells aren't projected on, so their neighbours' counts and shares take in part of that weight.", "The d shell of Y is wide enough to take in part of the neighbours' states, so its weight in the filled states and at the Fermi level can be too high."], "structure": {"cell": {"a": 3.884, "b": 5.445, "c": 11.543}, "sites": [["Y", "2a", 0, 0, 0], ["Y", "4j", 0.5, 0, 0.2754], ["Mg", "2c", 0.5, 0.5, 0]], "relaxed_in": "r²SCAN", "starting_structure": "a calculated one from the Alexandria database"}, "values": {"filled_shells": {"Y 4d": {"electrons_per_atom": 2.2, "centre_eV": -0.89, "lower_mark_eV": -2.3, "upper_mark_eV": -0.2}}, "states_at_the_fermi_level_per_eV_per_atom": 1.01, "mean_states_per_eV_per_atom_in_ranges_from_the_fermi_level": {"−1.5 to 0 eV": 1.05, "−0.3 to 0 eV": 1.28, "0 to 0.3 eV": 0.94, "0 to 1.5 eV": 1.0}, "shares_at_the_fermi_level_percent": {"Y 4d": 81, "the rest": 19}, "states_at_the_fermi_level_per_eV_per_atom_of_its_element": {"Y 4d": 1.08}}, "ground_state": {"method": "r²SCAN", "program": "our DFT code", "energy_above_hull_meV_per_atom": 34, "magnetic_order": "none"}, "notes_on_the_results": {"notes": ["Within 1.5 eV of the Fermi level the density of states, per eV and atom and averaged over about 0.1 eV, is highest (1.40) at −0.70 eV. Within 1.5 eV of the Fermi level it is lowest (0.58) at −1.20 eV."]}, "run_times": {"this_property": ["Our DFT code, r²SCAN single point with density of states (4 atoms, 10×10×10 k-mesh, 18×18×18 k-mesh for the density of states): 15 s on 16 vCPUs (AMD EPYC)."]}}